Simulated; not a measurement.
{"formula": "Y2PtSb", "space_group": "Amm2", "property": "electric field gradients and quadrupole couplings", "method": {"name": "r²SCAN+rVV10", "program": "dft", "known_error": "These runs use's own PAW data, which differ from the ground state's."}, "notes": ["The gradients are for atoms at rest. Vzz is the tensor's principal value of largest size. A coupling is the size of eQVzz/h, for the isotope's tabulated quadrupole moment Q (Stone, IAEA, INDC(NDS)-0833, 2021). A site's number counts its element's sites in the structure's order.", "Spin–orbit coupling is left out, which can move the gradients at and beside Pt and Sb. In our tests it moved some heavy elements' by next to nothing, and Bi's in Bi₂Se₃ by over half.", "We haven't compared a gradient at Pt with measurement, so the known error doesn't cover it."], "caution": "Some of these results are doubtful; see the notes after them.", "values": {"sites": {"Y1": {"Vzz_1e21_V_per_m2": -5.24, "asymmetry": 0.28}, "Y2": {"Vzz_1e21_V_per_m2": 5.94, "asymmetry": 0.86}, "Pt": {"Vzz_1e21_V_per_m2": -6.61, "asymmetry": 0.09, "Vzz_axis": "along c (towards a neighbouring Y)"}, "Sb": {"Vzz_1e21_V_per_m2": -9.62, "asymmetry": 0.35, "isotope": "121Sb", "quadrupole_coupling_size_MHz": 126, "highest_NQR_line_MHz": 37.0}}}, "structure": {"cell": {"a": 4.277, "b": 4.125, "c": 11.169}, "sites": [["Y", "2a", 0, 0, 0], ["Y", "2b", 0.5, 0, 0.2871], ["Pt", "2a", 0, 0, 0.7466], ["Sb", "2b", 0.5, 0, 0.5703]], "relaxed_in": "r²SCAN+rVV10", "starting_structure": "a calculated one from the Alexandria database"}, "ground_state": {"method": "r²SCAN+rVV10", "program": "dft", "energy_above_hull_meV_per_atom": 93, "magnetic_order": "none"}, "notes_on_the_results": {"notes": ["By Löwdin's projections in the DFT code, Pt's d orbitals hold 9.03 electrons, and dxy + dx²−y² − (dxz + dyz)/2 − dz² is +0.06, with z along the axis of Vzz. These counts move charge from anions to cations, so they compare only between sites with like neighbours, and to about 0.03 electron. A positive imbalance makes Vzz more positive, but uneven p orbitals, which aren't counted, often outweigh it.", "The gradient at Pt is what is left of large parts that cancel.", "At Y1, Y2 and Sb, a coarser mesh of k-points may change the gradient by up to a quarter, or by 0.04 × 10²¹ V/m² where it is small.", "Where the asymmetry is near 1, Vzz's sign and axis say little."]}, "run_times": {"this_property": ["r²SCAN+rVV10 single point with electric field gradients (4 atoms, 10,200 k-points): 93 s on 4 vCPUs (AMD EPYC).", "r²SCAN+rVV10 single point with electric field gradients on a coarser k-mesh as a check (4 atoms, 4,200 k-points): 2.4 min on 4 vCPUs (Intel Xeon).", "r²SCAN+rVV10 single point (4 atoms, 2,112 k-points): 22 s on 16 vCPUs (Intel Xeon).", "Together these used 22 vCPU-minutes."]}}